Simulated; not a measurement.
{"material": "RhGe on AlGaN₂(0001)", "family": "contacts to nitride semiconductors", "design": {"semiconductor": "AlGaN2", "face": "(0001)", "contact": "RhGe"}, "name": "RhGe on AlGaN₂(0001)", "semiconductor": "AlGaN2", "semiconductor_face": "(0001)", "contact": "RhGe", "contact_structure": "MnP type", "contact_space_group": "Pnma", "spin": "none, so any magnetic order is left out", "terminating_element": null, "segregated_element": null, "method": "Periodic cells of alternating semiconductor and contact, each with two interfaces and its own orientation of the contact, which takes the strain. The learned potential PET-MAD chose each cell's endings and arrangement. Our DFT code then relaxed all but the semiconductor's middle in r²SCAN (PAW, 480 eV). A barrier joins r²SCAN's Fermi level to the bulk's HSE06 band edges through the electrostatic potential in that middle, with spin–orbit coupling in the valence edge. It is the named face's, and the interface energy is the mean of that face's and the opposite one's. The interface energy is against the bulk semiconductor and the strained contact, whose strain energy is the learned potential's, at the chemical potentials given, which are in the middle of any range that is left free, and against the pure element for any added atoms. That with no reservoir has each cell at the potentials that favour it least, of those that the two crystals allow with the difference between the two mixed elements held as given. A relaxation has settled once its forces are under 0.12 eV/Å and the next step promises under 0.03 eV, or once they are under 0.35 eV/Å and two steps have gained under 0.03 eV.", "check_against_measurements": {"summary": "This method failed its comparison with measurements on such contacts. Against published electron barriers of 13 contacts on GaN and AlN, it was 1.16 eV off (root mean square), though studies of n-type and p-type layers differ by more than that among themselves. Within one study, the difference between two contacts was 1.00 eV off, which is worse than the 0.42 eV of predicting none. AlGaN₂, BN, most compounds and interface energies are unchecked. That comparison came before the search was made to favour stoichiometric faces, and a rerun of most of its cases was still worse than predicting none. The calculated gaps of GaN and AlN are 3.15 and 5.61 eV, against a measured 3.43 (Liu et al., MRS Proceedings) and 6.02 (Physical Review B 82, 075208, 2010). So these values are this method's, and aren't known to be a real contact's.", "properties": {}}, "notes": ["with one cell, the barrier is that of the arrangement found, and another search could give a different one", "across this face the ordered alloy is a stack of pure planes, and each face is tried with only three of its four endings, so which parent compound's layer the contact meets, and a surplus of up to a plane, needn't be a preference", "on this polar face the barrier is rough, as the potential's slope in the semiconductor's middle is followed in a straight line to the face", "every interface is clean and at 0 K; the search lets the outer 3 to 4 Å of each crystal mix, which for a reactive metal can take up most or all of the contact, as that may be only 11 Å thick", "the search is short and can miss the lowest arrangement, and the barriers have no image lowering or band bending", "the k-mesh is shifted to leave out the zone's centre, so states at a band's very edge aren't sampled; a negative barrier means that the Fermi level lies in the band, and its size is rough", "VASP supplied the band edges' small steps from the k-mesh to the true extrema, and the spin–orbit shift", "the two mixed elements' chemical potentials differ as the energies of formation of AlN and GaN do, or as nearly as the contact allows", "in choosing the cells, any more or less N than a stoichiometric face has was priced at whichever end of the semiconductor's range of chemical potentials favours it least", "AlGaN₂ is an ordered crystal, which stands for the alloy with equal parts", "the search could add or remove outer atoms, so the element that meets the contact needn't be the one that usually ends this face"], "caution": "Some of these results are doubtful; see the notes after them.", "electron_barrier_eV": 2.04, "hole_barrier_eV": 2.15, "hse06_band_gap_eV": 4.18, "interface_energy_J_per_m2": 1.61, "interface_energy_with_no_reservoir_J_per_m2": 1.61, "values_are": "means over the cells", "cells_without_a_result": 0, "barrier_standard_error_eV": 0.27, "barrier_standard_error_is": "from the 0.27 eV by which such a contact's cells usually scatter", "chemical_potentials_against_the_elements_eV": {"Al": -2.6, "Ga": -0.65, "N": -0.65, "Rh": -0.56, "Ge": -0.56}, "cells": [{"contact_face": "(010)", "contact_strains_percent": [-2.1, -3.7], "area_angstrom2": 34.3, "formula": "Al16Ga20Ge16N36Rh16", "electron_barrier_eV": 2.04, "hole_barrier_eV": 2.15, "interface_energy_J_per_m2": 1.61, "rough_electron_barrier_at_the_opposite_face_eV": 1.71, "k_mesh": [6, 4, 1], "largest_force_eV_per_angstrom": 0.098, "relaxation_settled": true, "thickest_mixed_layer_angstrom": 0.0, "contact_atoms": 32, "contact_atoms_over_3.6_angstrom_from_the_semiconductors": 24, "structure_from_the_learned_potential": {"lattice_angstrom": [[0.0, 5.448, 0.0], [-6.291, 0.0, 0.0], [-1.567, -0.393, 37.514]], "species": ["Ge", "Ge", "Rh", "Rh", "Rh", "Rh", "Ge", "Ge", "N", "N", "N", "N", "Ga", "Ga", "Ga", "Ga", "N", "N", "N", "N", "Al", "Al", "Al", "Al", "N", "N", "N", "N", "Ga", "Ga", "Ga", "Ga", "N", "N", "N", "N", "Al", "Al", "Al", "Al", "N", "N", "N", "N", "Ga", "Ga", "Ga", "Ga", "N", "N", "N", "N", "Al", "Al", "Al", "Al", "N", "N", "N", "N", "Ga", "Ga", "Ga", "Ga", "N", "N", "N", "N", "Al", "Al", "Al", "Al", "N", "N", "N", "N", "Ga", "Ga", "Ga", "Ga", "Rh", "Rh", "Ge", "Ge", "Ge", "Ge", "Rh", "Rh", "Rh", "Ge", "Rh", "Ge", "Ge", "Rh", "Rh", "Ge", "Rh", "Ge", "Rh", "Ge", "Ge", "Rh", "Rh", "Ge"], "cartesian_positions_angstrom": [[-5.099, 1.599, -14.145], [-2.768, 4.321, -14.148], [-1.041, 0.649, -14.063], [-0.535, 3.374, -14.06], [-3.563, 0.447, -12.566], [-4.301, 3.172, -12.564], [-5.898, 5.074, -12.378], [-1.967, 2.349, -12.378], [-0.002, 5.412, -10.532], [-1.573, 2.688, -10.531], [-3.186, 0.035, -10.494], [-4.68, 2.759, -10.492], [-6.25, 1.82, -9.92], [-1.616, 4.544, -9.92], [-4.698, 4.537, -9.793], [-3.166, 1.812, -9.793], [0.006, 1.812, -7.94], [-1.578, 4.534, -7.94], [-4.721, 4.543, -7.858], [-3.144, 1.817, -7.858], [-1.562, 2.726, -7.327], [-0.013, 0.003, -7.328], [-3.139, 5.443, -7.303], [-4.725, 2.721, -7.303], [-3.143, 5.445, -5.42], [-4.723, 2.721, -5.42], [-0.007, 0.003, -5.437], [-1.568, 2.728, -5.437], [-4.722, 4.542, -4.758], [-6.294, 1.815, -4.752], [-1.571, 4.539, -4.752], [-3.142, 1.818, -4.758], [-4.718, 4.54, -2.798], [-6.291, 1.816, -2.798], [-1.573, 4.54, -2.798], [-3.145, 1.816, -2.798], [-3.145, 5.448, -2.226], [-4.718, 2.724, -2.226], [0.0, 0.0, -2.226], [-1.573, 2.724, -2.226], [-3.145, 5.448, -0.334], [-4.718, 2.724, -0.334], [0.0, 0.0, -0.334], [-1.573, 2.724, -0.334], [-4.718, 4.54, 0.334], [-6.291, 1.816, 0.334], [-1.573, 4.54, 0.334], [-3.145, 1.816, 0.334], [-4.718, 4.54, 2.3], [-6.291, 1.816, 2.3], [-1.573, 4.54, 2.3], [-3.145, 1.816, 2.3], [-3.145, 5.448, 2.872], [-4.718, 2.724, 2.872], [0.0, 0.0, 2.872], [-1.573, 2.724, 2.872], [-3.149, 5.448, 4.769], [-4.719, 2.725, 4.771], [-0.001, 0.001, 4.771], [-1.571, 2.724, 4.769], [-4.72, 4.54, 5.432], [-6.29, 1.816, 5.432], [-1.576, 4.542, 5.424], [-3.144, 1.818, 5.424], [-3.137, 1.819, 7.388], [-1.581, 4.543, 7.388], [0.003, 1.813, 7.407], [-4.72, 4.538, 7.407], [-4.705, 2.714, 7.96], [-0.013, 5.438, 7.96], [-1.572, 2.735, 7.959], [-3.145, 0.012, 7.959], [-4.687, 2.697, 9.868], [-1.548, 2.754, 9.862], [-0.035, 5.421, 9.868], [-3.174, 0.03, 9.862], [-4.74, 4.532, 10.486], [-6.273, 1.808, 10.488], [-1.622, 4.562, 10.625], [-3.1, 1.84, 10.626], [-2.56, 0.213, 12.828], [-2.166, 2.937, 12.829], [-4.404, 4.01, 12.914], [-0.321, 1.287, 12.921], [-1.285, 4.584, 14.566], [-3.434, 1.86, 14.572], [-5.796, 2.919, 14.621], [-5.212, 0.194, 14.622], [-2.632, 0.223, 16.366], [-4.395, 3.972, 16.38], [-2.085, 2.948, 16.367], [-0.323, 1.248, 16.381], [-1.267, 4.603, 18.134], [-5.22, 0.186, 18.122], [-5.785, 2.909, 18.123], [-3.447, 1.879, 18.137], [-2.649, 0.205, 19.899], [-4.442, 3.968, 19.917], [-2.063, 2.93, 19.899], [-0.272, 1.243, 19.92], [-1.271, 4.6, 21.638], [-5.191, 0.173, 21.753], [-5.81, 2.897, 21.75], [-3.439, 1.876, 21.64]]}, "structure_relaxed_in_r2scan": {"lattice_angstrom": [[0.0, 5.448, 0.0], [-6.291, 0.0, 0.0], [-1.571, -0.417, 37.401]], "species": ["Ge", "Ge", "Rh", "Rh", "Rh", "Rh", "Ge", "Ge", "N", "N", "N", "N", "Ga", "Ga", "Ga", "Ga", "N", "N", "N", "N", "Al", "Al", "Al", "Al", "N", "N", "N", "N", "Ga", "Ga", "Ga", "Ga", "N", "N", "N", "N", "Al", "Al", "Al", "Al", "N", "N", "N", "N", "Ga", "Ga", "Ga", "Ga", "N", "N", "N", "N", "Al", "Al", "Al", "Al", "N", "N", "N", "N", "Ga", "Ga", "Ga", "Ga", "N", "N", "N", "N", "Al", "Al", "Al", "Al", "N", "N", "N", "N", "Ga", "Ga", "Ga", "Ga", "Rh", "Rh", "Ge", "Ge", "Ge", "Ge", "Rh", "Rh", "Rh", "Ge", "Rh", "Ge", "Ge", "Rh", "Rh", "Ge", "Rh", "Ge", "Rh", "Ge", "Ge", "Rh", "Rh", "Ge"], "cartesian_positions_angstrom": [[-5.089, 1.659, -14.162], [-2.775, 4.383, -14.162], [-1.063, 0.748, -14.056], [-0.51, 3.472, -14.056], [-3.568, 0.47, -12.536], [-4.296, 3.194, -12.536], [-5.918, 5.109, -12.397], [-1.946, 2.385, -12.397], [0.001, 5.406, -10.534], [-1.575, 2.682, -10.534], [-3.185, 0.015, -10.472], [-4.679, 2.739, -10.472], [-6.253, 1.812, -9.921], [-1.612, 4.536, -9.921], [-4.704, 4.522, -9.796], [-3.16, 1.798, -9.796], [0.002, 1.804, -7.934], [-1.576, 4.528, -7.934], [-4.724, 4.535, -7.853], [-3.14, 1.811, -7.853], [-1.562, 2.72, -7.324], [-0.012, -0.004, -7.324], [-3.139, 5.436, -7.306], [-4.725, 2.713, -7.306], [-3.142, 5.442, -5.418], [-4.722, 2.718, -5.418], [-0.006, 0.0, -5.43], [-1.567, 2.724, -5.43], [-4.722, 4.538, -4.761], [-6.293, 1.812, -4.753], [-1.571, 4.536, -4.753], [-3.142, 1.814, -4.761], [-4.718, 4.54, -2.798], [-6.291, 1.816, -2.798], [-1.573, 4.54, -2.798], [-3.145, 1.816, -2.798], [-3.145, 5.448, -2.226], [-4.718, 2.724, -2.226], [0.0, 0.0, -2.226], [-1.573, 2.724, -2.226], [-3.145, 5.448, -0.334], [-4.718, 2.724, -0.334], [0.0, 0.0, -0.334], [-1.573, 2.724, -0.334], [-4.718, 4.54, 0.334], [-6.291, 1.816, 0.334], [-1.573, 4.54, 0.334], [-3.145, 1.816, 0.334], [-4.718, 4.54, 2.3], [-6.291, 1.816, 2.3], [-1.573, 4.54, 2.3], [-3.145, 1.816, 2.3], [-3.145, 5.448, 2.872], [-4.718, 2.724, 2.872], [0.0, 0.0, 2.872], [-1.573, 2.724, 2.872], [-3.149, 5.441, 4.767], [-4.719, 2.717, 4.769], [0.001, -0.007, 4.769], [-1.569, 2.717, 4.767], [-4.72, 4.531, 5.437], [-6.289, 1.807, 5.437], [-1.575, 4.534, 5.427], [-3.144, 1.81, 5.427], [-3.138, 1.803, 7.386], [-1.58, 4.527, 7.386], [0.003, 1.794, 7.409], [-4.722, 4.518, 7.409], [-4.705, 2.694, 7.978], [-0.014, 5.418, 7.977], [-1.573, 2.719, 7.968], [-3.146, -0.005, 7.968], [-4.683, 2.67, 9.884], [-1.546, 2.726, 9.856], [-0.036, 5.394, 9.884], [-3.173, 0.002, 9.856], [-4.731, 4.508, 10.499], [-6.278, 1.784, 10.499], [-1.632, 4.534, 10.642], [-3.087, 1.81, 10.642], [-2.555, 0.249, 12.818], [-2.163, 2.973, 12.818], [-4.402, 4.03, 12.977], [-0.315, 1.306, 12.978], [-1.273, 4.62, 14.565], [-3.444, 1.896, 14.565], [-5.8, 2.935, 14.659], [-5.208, 0.211, 14.659], [-2.652, 0.265, 16.33], [-4.363, 3.985, 16.394], [-2.065, 2.989, 16.33], [-0.354, 1.261, 16.394], [-1.259, 4.655, 18.084], [-5.2, 0.22, 18.088], [-5.807, 2.944, 18.088], [-3.457, 1.931, 18.084], [-2.66, 0.259, 19.845], [-4.402, 3.986, 19.832], [-2.056, 2.983, 19.845], [-0.314, 1.262, 19.833], [-1.244, 4.651, 21.532], [-5.181, 0.196, 21.626], [-5.825, 2.92, 21.626], [-3.471, 1.927, 21.532]]}}], "notes_on_the_results": {"notes": ["the learned potential has this contact's own cell up to 4% from r²SCAN's, so its choice of cells, and the strain energy that the interface energy rests on, are less sure"]}, "run_times": ["structure search with the learned potential PET-MAD, 2 runs (104 to 113 atoms): 313 to 520 s each on 16 vCPUs (AMD EPYC, Intel Xeon).", "r²SCAN relaxation in our DFT code (104 atoms): 202 s on 16 vCPUs (Intel Xeon).", "r²SCAN single point in our DFT code (104 atoms): 329 s on 16 vCPUs (Intel Xeon)."]}